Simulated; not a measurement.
{"formula": "Bi2O2(C4O4)", "space_group": "C2/m", "property": "one free layer's structure and bands, and the energy to peel it off the crystal", "method": {"name": "r²SCAN+rVV10, with HSE06 for the gap that is marked so", "program": "dft", "known_error": "In our tests its exfoliation energies lay within the wide scatter of measurements for three crystals and 35% under the one measurement for a fourth, the gaps of 11 monolayers were on average a fifth narrower than tunnelling spectra give on a substrate (which itself narrows them), and the ionisation energies of three dichalcogenides were within 0.15 eV of the usual values on a substrate, so that with the narrow gaps their affinities came out 0.4 to 0.6 eV too large, while wide-gap BN's ionisation energy was 1.5 eV too small. Those tests were all without HSE06."}, "notes": ["X lies along the layer's a, and Y along its b.", "Here k is in the reciprocal vectors of the layer's cell.", "The layer's other figures leave out spin–orbit coupling.", "The shortest contact between the crystal's layers is O–O.", "The layer was relaxed with about 14 Å of vacuum between its images, keeping its symmetry, and wasn't tested for distortions or unstable vibrations. Its cell is converged to about 0.3% by its stress, with any steps made between relaxations in fixed cells.", "The space group and the ground state are the bulk crystal's, as are the sizes of the errors in the later notes, though their warnings about the method hold for the layer too.", "The remaining notes are on the crystal's structure and ground state.", "Without spin–orbit coupling, a wide gap in r²SCAN+rVV10 of an oxide of Bi is typically within about 10% of the measured edge of absorption."], "caution": "Some of these results are doubtful; see the notes after them.", "values": {"exfoliation_energy_meV_per_Å2": 30.5, "exfoliation_energy_meV_per_atom": 86, "layer_band_gap_eV": 3.2, "layer_gap_is_direct": false, "layer_least_direct_gap_eV": 3.37, "layer_valence_top_at": "a point 0.6 of the way from Γ to X", "layer_conduction_bottom_at": "a point near k = (0.33, 0.5)", "layer_band_gap_hse06_eV": 4.14, "layer_band_gap_with_spin_orbit_eV": 2.87, "layer_ionisation_energy_eV": 5.17, "layer_electron_affinity_eV": 1.96, "layer_magnetic_order": "none", "layer_thickness_between_outermost_nuclei_Å": 2.75, "layer_strain_when_freed_percent": {"least": -1.1, "greatest": 0.3}, "layer_spacing_in_the_crystal_Å": 4.79, "shortest_contact_between_layers_Å": 2.9}, "structure": {"free_layer": {"layer_group_in_its_standard_setting": "p2/m11", "cell": {"a": 4.308, "b": 7.803, "gamma": 90.0}, "columns": ["element", "x", "y", "height_Å"], "atoms": [["Bi", 0.2512, 0.5, -1.377], ["Bi", 0.7488, 0.5, 1.377], ["C", 0.3887, 0.0938, -0.555], ["C", 0.3887, 0.9062, -0.555], ["C", 0.6113, 0.0938, 0.555], ["C", 0.6113, 0.9062, 0.555], ["O", 0.247, 0.2003, -1.264], ["O", 0.247, 0.7997, -1.264], ["O", 0.7497, 0.5, -0.722], ["O", 0.2503, 0.5, 0.722], ["O", 0.753, 0.2003, 1.264], ["O", 0.753, 0.7997, 1.264]], "relaxed_in": "r²SCAN+rVV10"}, "bulk_crystal": {"cell": {"a": 9.633, "b": 7.889, "c": 4.296, "beta": 95.44}, "sites": [["Bi", "4i", 0.1463, 0, 0.2928], ["C", "8j", 0.0569, 0.4071, 0.1263], ["O", "4i", 0.0743, 0, 0.766], ["O", "8j", 0.1317, 0.305, 0.2896]], "relaxed_in": "r²SCAN+rVV10", "starting_structure": "a calculated one from the Open Quantum Materials Database"}}, "ground_state": {"method": "r²SCAN+rVV10", "program": "dft", "energy_above_hull_meV_per_atom": 274, "magnetic_order": "none"}, "notes_on_the_results": {"notes": ["Where the edges lie is less sure than the gap, since other valleys may come close.", "In HSE06, by the DFT code, at the same positions and without spin–orbit coupling, the layer's gap is 4.14 eV, indirect by 0.14 eV. The crystal's gap in HSE06 is 3.40 eV.", "In the DFT code's r²SCAN+rVV10, the layer's gap is 2.87 eV with spin–orbit coupling and 3.20 eV without."]}, "run_times": {"this_property": ["r²SCAN+rVV10 single point, 5 runs (12 atoms): from 12 s (108 k-points) to 32 s (18 k-points, cell with vacuum) on 4 vCPUs (Intel Xeon), summing to 1.8 min.", "r²SCAN+rVV10 single point (12 atoms, 108 k-points): 10 s on 16 vCPUs (Intel Xeon).", "r²SCAN+rVV10 relaxation in a fixed cell, 4 runs (12 atoms, 18 k-points, cell with vacuum): from 28 s (4 steps) to 1.7 min (6 steps) on 16 vCPUs (Intel Xeon), summing to 4.4 min.", "r²SCAN+rVV10 single point with band energies, 4 runs (12 atoms, cell with vacuum): from 10 s (18 k-points, bands at 38 k-points) to 13 s (16 k-points, bands at 38 k-points) on 16 vCPUs (Intel Xeon), summing to 46 s.", "HSE06 single point with band energies (12 atoms, 18 k-points, bands at 3 k-points, cell with vacuum): 2.1 min on 32 vCPUs (Intel Xeon).", "HSE06 single point with band energies (12 atoms, 75 k-points, bands at 2 k-points): 41 s on 16 vCPUs (Intel Xeon).", "r²SCAN+rVV10+SOC single point with band energies, 2 runs (12 atoms, 12 k-points, cell with vacuum): 40 s (bands at 16 k-points) and 16 min (with a search for the band edges) on 16 vCPUs (Intel Xeon).", "Together these used 7.2 vCPU-hours."]}}